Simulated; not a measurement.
{"formula": "NaBF4", "space_group": "Cmcm", "property": "relaxed structure and ground state", "method": {"name": "SCAN", "program": "VASP 6.6.1", "in_general": "The crystal is relaxed with density functional theory in VASP, a plane-wave PAW code, using SCAN, a meta-GGA functional, with spin. DFT starts from a learned potential's guess (PET-MAD or PET-OMat) where that lies near the starting structure, and from the starting structure too where the guess goes far. A few collinear magnetic orders are tried wherever a moment survives, and the relaxation keeps the starting symmetry unless such an order lowers it. All this is at 0 K, for perfectly ordered crystals, without zero-point energy, spin–orbit coupling, a Hubbard U or long-range dispersion forces. VASP gives the energies, forces and stresses, and our own optimiser moves the atoms and the cell, with the stress corrected for the finite cutoff."}, "structure": {"cell": {"a": 6.725, "b": 6.02, "c": 6.719}, "sites": [["Na", "4c", 0, 0.144, 0.25], ["B", "4c", 0, 0.648, 0.25], ["F", "8f", 0, 0.2151, 0.5814], ["F", "8g", 0.1689, 0.5127, 0.25]], "relaxed_in": "SCAN", "starting_structure": "a measured one from the Crystallography Open Database", "before_relaxation": {"space_group": "Cmcm", "cell": {"a": 6.837, "b": 6.262, "c": 6.792}, "sites": [["Na", "4c", 0, 0.1552, 0.25], ["B", "4c", 0, 0.6608, 0.25], ["F", "8f", 0, 0.208, 0.5846], ["F", "8g", 0.1644, 0.5312, 0.25]]}}, "values": {"volume_Å3_per_atom": 11.33, "density_g_per_cm3": 2.68, "formation_energy_eV_per_atom": -3.188, "band_gap_eV": 9.11, "least_direct_gap_eV": 9.4, "magnetic_order": "none"}, "measured": ["Measured at an unlisted temperature: a = 6.837 Å, b = 6.262 Å and c = 6.792 Å (Brunton, Acta Crystallographica B, 1968; COD 9007507). The relaxed volume is 6.5% smaller. In the measured cell, the relaxed fractional coordinates put every atom within 0.12 Å of its measured place."], "notes_on_the_results": {"notes": ["Relaxed NaBF₄: space group Cmcm, 12 atoms in the primitive cell, 11.33 Å³ per atom, 2.68 g/cm³", "Neighbours: Na has 8 F at 2.27 to 2.49 Å. B has 4 F at 1.40 Å. F1 has 1 B at 1.40 Å and 2 Na at 2.27 and 2.44 Å. F2 has 1 B at 1.40 Å and 2 Na at 2.36 and 2.49 Å. The shortest Na–Na distance is 3.78 Å.", "Formation energy: −3.188 eV per atom, from bcc Na (space group Im-3m), α-rhombohedral B (space group R-3m) and F₂ molecules.", "Magnetism: no moments survive from a start with parallel spins.", "Band gap (SCAN): 9.11 eV, indirect, from the zone-boundary point k = (1, 0, 0) to Γ. The least direct gap is 9.40 eV, at Γ. Here k is in the reciprocal axes of the conventional cell."]}, "run_times": {"this_calculation": ["VASP, SCAN single point, 2 runs (12 atoms): 2.3 min (32 k-points, spin-polarised, light settings) and 2.4 min (150 k-points) on 4 vCPUs (AMD EPYC).", "The learned potential PET-OMat, finite-difference Hessian to precondition DFT's relaxation (12 atoms): 9 s on 4 vCPUs (AMD EPYC).", "VASP, SCAN relaxation (12 atoms, 32 k-points, 3 steps): 3.2 min on 4 vCPUs (AMD EPYC).", "VASP, SCAN single point with band energies (12 atoms, 72 k-points, bands at 117 k-points): 7.2 min on 4 vCPUs (AMD EPYC).", "Together these used 61 vCPU-minutes."]}}